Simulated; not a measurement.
{"formula": "YPt2Sn", "space_group": "P6_3/mmc", "property": "Mössbauer parameters", "of": {"nucleus": "119Sn"}, "method": {"name": "r²SCAN", "program": "dft", "known_error": "In our tests its isomer shifts missed 27 measured ones by 0.12 mm/s on average, and its splittings were typically a quarter off, and too large for tin(II)."}, "notes": ["The parameters are for atoms at rest. The splitting has the sign of eQVzz, for the excited nucleus's tabulated quadrupole moment Q of −132 mb (Stone, IAEA, INDC(NDS)-0833, 2021).", "The isomer shift is against CaSnO₃ or SnO₂, from the density at the nucleus by a straight line that is fitted to measured shifts. How well it ranks similar crystals hasn't been tested.", "Spin–orbit coupling is left out, which can move the gradients at and beside Pt and Sn. In our tests it moved some heavy elements' by next to nothing, and Bi's in Bi₂Se₃ by over half."], "caution": "The crystal's structure or ground state is in some doubt; see the notes after the results.", "values": {"sites": {"Sn": {"isomer_shift_mm_per_s": 1.49, "quadrupole_splitting_mm_per_s": -1.39, "Vzz_1e21_V_per_m2": 16.8, "asymmetry": 0, "Vzz_axis": "along c"}}}, "structure": {"cell": {"a": 4.525, "c": 9.096}, "sites": [["Y", "2c", "1/3", "2/3", 0.25], ["Pt", "4f", "1/3", "2/3", 0.5882], ["Sn", "2a", 0, 0, 0]], "relaxed_in": "r²SCAN", "starting_structure": "a calculated one from the Materials Project"}, "ground_state": {"method": "r²SCAN", "program": "dft", "energy_above_hull_meV_per_atom": 0, "magnetic_order": "none"}, "notes_on_the_results": {"notes": ["By Löwdin's projections, Sn's valence shell holds 1.37 s and 2.92 p electrons, of which the p orbital along the axis of Vzz holds 0.88 electrons, and the two across it 1.02 each on average. These counts move charge from anions to cations, so they compare only between sites with like neighbours, and to about 0.03 electron. So small an imbalance says little about the gradient. In a few test crystals an s electron was worth about +3.6 mm/s of shift, and a p electron −0.4.", "The remaining notes are on the crystal's structure and ground state.", "Learned potentials relaxed some other structures of this formula and put them higher, and DFT didn't calculate them, so one may still be lower."]}, "run_times": {"this_property": ["r²SCAN single point with electric field gradients (8 atoms, 2,916 k-points): 11 s on 16 vCPUs (Intel Xeon).", "r²SCAN single point with electric field gradients (8 atoms, 1,372 k-points): 10 s on 4 vCPUs (AMD EPYC).", "r²SCAN single point (8 atoms, 726 k-points): 11 s on 4 vCPUs (AMD EPYC).", "Together these used 4.3 vCPU-minutes."]}}